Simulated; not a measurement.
{"formula": "PdZn2", "space_group": "Cmm2", "property": "electric field gradients and quadrupole couplings", "method": {"name": "r²SCAN", "program": "our DFT code", "known_error": "In our tests on 74 crystals, 83 quadrupole couplings of various elements lay typically 10% from the measured ones, and within 25% four times in five, though small ones can be far off."}, "notes": ["The gradients are for atoms at rest. Vzz is the tensor's principal value of largest size. A coupling is the size of eQVzz/h, for the isotope's tabulated quadrupole moment Q (Stone, IAEA, INDC(NDS)-0833, 2021). A site's number counts its element's sites in the structure's order."], "caution": "Some of these results are doubtful; see the notes after them.", "values": {"sites": {"Pd1": {"Vzz_1e21_V_per_m2": 5.59, "asymmetry": 0.22, "isotope": "105Pd", "quadrupole_coupling_size_MHz": 89.3, "highest_NQR_line_MHz": 26.5}, "Pd2": {"Vzz_1e21_V_per_m2": -1.9, "asymmetry": 0.04, "isotope": "105Pd", "quadrupole_coupling_size_MHz": 30.3, "highest_NQR_line_MHz": 9.08}, "Pd3": {"Vzz_1e21_V_per_m2": -3.29, "asymmetry": 0.68, "isotope": "105Pd", "quadrupole_coupling_size_MHz": 52.6, "highest_NQR_line_MHz": 14.7}, "Pd4": {"Vzz_1e21_V_per_m2": -2.71, "asymmetry": 0.57, "isotope": "105Pd", "quadrupole_coupling_size_MHz": 43.2, "highest_NQR_line_MHz": 12.3}, "Pd5": {"Vzz_1e21_V_per_m2": 4.12, "asymmetry": 0.22, "isotope": "105Pd", "quadrupole_coupling_size_MHz": 65.8, "highest_NQR_line_MHz": 19.6}, "Zn1": {"Vzz_1e21_V_per_m2": 1.38, "asymmetry": 0.05, "Vzz_axis": "along b", "isotope": "67Zn", "quadrupole_coupling_size_MHz": 4.08, "highest_NQR_line_MHz": 1.22}, "Zn2": {"Vzz_1e21_V_per_m2": -5.18, "asymmetry": 0.06, "Vzz_axis": "along c", "isotope": "67Zn", "quadrupole_coupling_size_MHz": 15.3, "highest_NQR_line_MHz": 4.58}, "Zn3": {"Vzz_1e21_V_per_m2": -4.87, "asymmetry": 0.13, "Vzz_axis": "along c", "isotope": "67Zn", "quadrupole_coupling_size_MHz": 14.4, "highest_NQR_line_MHz": 4.3}, "Zn4": {"Vzz_1e21_V_per_m2": 6.23, "asymmetry": 0.51, "Vzz_axis": "along a", "isotope": "67Zn", "quadrupole_coupling_size_MHz": 18.4, "highest_NQR_line_MHz": 5.27}, "Zn5": {"Vzz_1e21_V_per_m2": -3.54, "asymmetry": 0.91, "Vzz_axis": "towards a neighbouring Pd", "isotope": "67Zn", "quadrupole_coupling_size_MHz": 10.5, "highest_NQR_line_MHz": 2.81}, "Zn6": {"Vzz_1e21_V_per_m2": -2.63, "asymmetry": 0.62, "Vzz_axis": "along c", "isotope": "67Zn", "quadrupole_coupling_size_MHz": 7.75, "highest_NQR_line_MHz": 2.18}, "Zn7": {"Vzz_1e21_V_per_m2": -3.75, "asymmetry": 0.97, "Vzz_axis": "at 22° to its shortest bond (to Pd)", "isotope": "67Zn", "quadrupole_coupling_size_MHz": 11.1, "highest_NQR_line_MHz": 2.95}, "Zn8": {"Vzz_1e21_V_per_m2": -2.35, "asymmetry": 0.45, "Vzz_axis": "at 34° to its shortest bond (to Pd)", "isotope": "67Zn", "quadrupole_coupling_size_MHz": 6.94, "highest_NQR_line_MHz": 2.01}, "Zn9": {"Vzz_1e21_V_per_m2": 3.16, "asymmetry": 0.26, "Vzz_axis": "at 28° to its shortest bond (to Zn)", "isotope": "67Zn", "quadrupole_coupling_size_MHz": 9.33, "highest_NQR_line_MHz": 2.76}, "Zn10": {"Vzz_1e21_V_per_m2": 3.56, "asymmetry": 0.58, "Vzz_axis": "at 59° to its shortest bond (to Pd)", "isotope": "67Zn", "quadrupole_coupling_size_MHz": 10.5, "highest_NQR_line_MHz": 2.97}}}, "structure": {"cell": {"a": 7.334, "b": 7.509, "c": 12.183}, "sites": [["Pd", "2a", 0, 0, 0], ["Pd", "2a", 0, 0, 0.3301], ["Pd", "4d", 0.2802, 0, 0.5051], ["Pd", "4e", 0, 0.2746, 0.8324], ["Pd", "4e", 0, 0.2869, 0.1596], ["Zn", "2a", 0, 0, 0.6615], ["Zn", "2b", 0, 0.5, 0.3318], ["Zn", "2b", 0, 0.5, 0.6693], ["Zn", "2b", 0, 0.5, 0.9952], ["Zn", "4c", 0.25, 0.25, 0.3313], ["Zn", "4c", 0.25, 0.25, 0.6647], ["Zn", "4c", 0.25, 0.25, 0.9976], ["Zn", "4d", 0.2178, 0, 0.168], ["Zn", "4d", 0.2235, 0, 0.8307], ["Zn", "4e", 0, 0.2231, 0.4924]], "relaxed_in": "r²SCAN", "starting_structure": "a calculated one from the Materials Project"}, "ground_state": {"method": "r²SCAN", "program": "our DFT code", "energy_above_hull_meV_per_atom": 4, "magnetic_order": "none"}, "notes_on_the_results": {"notes": ["The gradient at Pd1, Pd2, Pd3, Pd4 and Pd5 is what is left of large parts that cancel. In our repeats of gradients over 0.3 × 10²¹ V/m² that passed our other checks, our DFT code's and VASP's sizes differed by over a quarter at 3 of 36 sites of Pd and 12 of 55 of Pt.", "At Pd1, Pd2, Pd3, Pd4 and Pd5, a coarser mesh of k-points may change the gradient by up to a quarter, or by 0.04 × 10²¹ V/m² where it is small.", "Where the asymmetry is near 1, Vzz's sign and axis say little.", "The remaining notes are on the crystal's structure and ground state.", "Learned potentials relaxed some other structures of this formula and put them higher, and DFT didn't calculate them, so one may still be lower."]}, "run_times": {"this_property": ["Our DFT code, r²SCAN single point with electric field gradients, 2 runs (24 atoms): 73 s (256 k-points) and 2.4 min (576 k-points) on 16 vCPUs (Intel Xeon)."]}}